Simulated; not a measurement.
{"formula": "Ti12In3Al", "space_group": "P4/mmm", "property": "Bader charges", "method": {"name": "r²SCAN, with Bader's analysis of the density", "program": "our DFT code", "known_error": "In our tests on over 100 crystals, our DFT code's and VASP's mean charges of an element differed by 0.01 e in the median, and by about 0.3 e at most, in perchlorates, where our DFT code's match a calculation with all the electrons."}, "notes": ["Sites are numbered by element in the order of the structure's list, and are given only where an element's atoms differ by 0.05 e or more.", "A Bader charge is not an oxidation state: in a salt it's usually smaller, and in an alloy it also counts how the atoms share the space.", "Our own script averages the atoms' charges, and gives any maximum of the density on a bond between two like atoms of a non-metal or metalloid to those atoms.", "The remaining notes are on the crystal's structure and ground state.", "r²SCAN can give a metal moments that are too large, or that the real one lacks, and can choose the wrong order."], "caution": "Some of these results are doubtful; see the notes after them.", "structure": {"cell": {"a": 4.202, "c": 16.554}, "sites": [["Ti", "1a", 0, 0, 0], ["Ti", "1b", 0, 0, 0.5], ["Ti", "2g", 0, 0, 0.2566], ["Ti", "4i", 0, 0.5, 0.1279], ["Ti", "4i", 0, 0.5, 0.3828], ["In", "1c", 0.5, 0.5, 0], ["In", "2h", 0.5, 0.5, 0.2548], ["Al", "1d", 0.5, 0.5, 0.5]], "relaxed_in": "r²SCAN", "starting_structure": "a calculated one from the Alexandria database"}, "values": {"mean_charges_e": null}, "ground_state": {"method": "r²SCAN", "program": "our DFT code", "energy_above_hull_meV_per_atom": 19, "magnetic_order": "ferromagnetic"}, "notes_on_the_results": {"notes": ["A run for this analysis departs from the ground state's: a moment differs by 1.79 μB. So one of the two isn't converged, or they are in different states. For that reason its figures, which follow, don't count as the crystal's values.", "Bader charges, in e, as each element's mean: Ti +0.54, In −1.66 and Al −1.45.", "Where an element's atoms differ, their charges by site are: Ti1 +0.59, Ti2 +0.44, Ti3 +0.56, Ti4 +0.56, Ti5 +0.51, In1 −1.71 and In2 −1.64.", "The atoms' regions have mean volumes, in Å³, of: Ti 15.4, In 28.1 and Al 23.5."]}, "run_times": {"this_property": ["Our DFT code, r²SCAN single point with Bader charges (16 atoms, 726 k-points, spin-polarised): 20 min on 16 vCPUs (AMD EPYC)."]}}